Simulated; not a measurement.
{"material": "amorphous SiO₂/largely crystalline HfO₂ with an oxide layer of 75% La and 25% Tl", "family": "dipole layers between amorphous silica and largely crystalline hafnia", "design": {"dopant": "Tl", "codopant": "La", "share": 75}, "added_cations_1e14_per_cm2": {"La": 5.44, "Tl": 1.81}, "method": "Learned potentials made this structure. NEP89 quenched the two films, and PET-MAD relaxed them, and then, with every mass set to 25 u, melted the middle of the stack at 5000 K, held it at 3200 K for 4.5 ps, cooled it to 1400 K in 9 ps and then to 100 K, and relaxed it. r²SCAN at 500 eV (PAW, Γ point, dipole correction) then relaxed it for up to 12 steps, towards 0.12 eV/Å. Atoms tagged 0 stayed where the potentials put them, and those tagged 2 moved as one body. The undoped stacks' and crystalline oxides' values were calculated beforehand in the DFT code, with the same PAW files. A threshold shift is the vacuum step of a blank, which is the same stack with a layer of HfO₂, less this stack's.", "check_against_measurements": "This method missed its check: for six elements, differences between mean shifts were 0.32 V off, where 0.25 was allowed and predicting no change gives 0.44. That supports a large change's direction, and not its size. The other quantities are unchecked. No measured shift was compared for Tl.", "limits": "There is no silicon channel, gate metal or fixed charge, and the layer was put at the interface by hand. The potentials have no explicit long-range electrostatics. PET-MAD's energies favour large dipoles more than r²SCAN's do, so it probably exaggerates differences between layers. The slab's free faces can set its gap. The melt's height is fixed by an assumed volume for each oxide, which the added thickness mostly repeats.", "note": "This is one small glass. Its step scatters from glass to glass by 0.6 to 1.2 V, depending on the layer, so only the mean of many is a prediction. A state's shares are as the DFT code divides it among the atoms, and another division would give other shares.", "zero_of_the_shifts": "The blank only adds HfO₂ to HfO₂, which should shift nothing, yet its vacuum step lies 0.26 ± 0.05 V from that of the stack with no layer, for an unknown cause. So the zero of these shifts is unsure by about that much, and those from the blank were mostly more negative than the measured ones.", "threshold_shift_of_all_cells_V": {"mean": -0.825, "standard_error": 0.069, "cells": 127, "mean_from_the_stack_with_no_layer": -0.556}, "r2SCAN": {"vacuum_step_hafnia_less_silica_eV": -0.508, "slab_gap_eV": 4.255, "highest_filled_state_shares": {"Si": 0.01, "O": 0.77, "Hf": 0.04, "La": 0.02, "Tl": 0.17}, "lowest_empty_state_shares": {"Si": 0.0, "O": 0.41, "Hf": 0.5, "La": 0.06, "Tl": 0.02}, "threshold_shift_V": -0.887, "largest_force_left_eV_per_angstrom": 0.099, "dopants": {"La": {"effective_coordination_number": 4.73, "oxygen_bond_angstrom": 2.384, "share_of_its_oxygens_on_Si": 0.46, "share_of_its_oxygens_on_Hf": 0.64}, "Tl": {"effective_coordination_number": 4.92, "oxygen_bond_angstrom": 2.723, "share_of_its_oxygens_on_Si": 0.58, "share_of_its_oxygens_on_Hf": 0.42}}, "Si_O_Si_bridges": 40, "oxygens_on_one_Si": 16, "O_O_bonds": 0}, "structure_from_the_learned_potentials": {"cell_angstrom": [10.5, 10.5, 29.0], "elements": "Si O O Si O O O O O O O O O O Si O O O O Si O Si O Si O O O Si O O Si O Si Si O O O O O Si O O Si Si Si Si Si O O O O O O Si Si O O O Si Si Si Si O O O O O O Si Si O O O O Hf O O Hf Hf O O Hf O O O O O Hf Hf O O Hf Hf O O Hf O O O O O Hf O O O Hf Hf Hf O O Hf O O O Hf O O O O O O O O Hf O Hf Hf Hf Hf O O O O O O O O Hf Hf Hf Hf O O O O O O O O La Tl Tl O La O La La La O La O O", "tags": "100111110011010010000000101011011001100100010100000110010011110011111001221221222221111112221121211121212221121212221122112211212111221212221111111111111111111111", "positions_angstrom": [[5.573, 4.69, 9.631], [6.033, 1.217, 6.197], [3.886, 8.082, 8.513], [1.543, 6.927, 13.244], [1.379, 6.158, 11.776], [9.568, 7.126, 11.01], [10.375, 0.676, 9.449], [6.622, 3.455, 9.571], [4.447, 2.524, 7.924], [1.002, 2.716, 5.16], [9.17, 3.049, 15.908], [8.201, 1.809, 11.152], [8.086, 0.843, 7.883], [1.422, 7.674, 9.617], [3.244, 1.565, 8.453], [6.092, 9.52, 7.729], [1.954, 5.86, 14.376], [9.304, 9.105, 7.932], [6.905, 5.936, 5.926], [1.547, 9.244, 5.764], [5.449, 5.414, 8.176], [9.769, 4.477, 8.393], [0.288, 3.91, 7.293], [2.596, 6.413, 5.887], [6.749, 10.321, 12.228], [10.462, 9.365, 5.485], [8.149, 9.938, 10.08], [6.982, 0.121, 6.899], [0.102, 10.267, 15.637], [4.25, 3.966, 10.326], [2.14, 1.703, 5.775], [8.213, 4.394, 11.455], [7.537, 3.576, 15.85], [4.805, 9.402, 8.7], [7.857, 9.764, 5.831], [9.136, 3.265, 9.227], [3.272, 3.018, 12.519], [8.753, 5.523, 7.703], [1.642, 5.239, 5.289], [3.832, 2.579, 11.103], [5.622, 3.816, 6.024], [9.032, 7.354, 5.868], [8.516, 5.862, 6.139], [8.135, 0.204, 11.511], [4.952, 2.414, 6.373], [10.348, 3.131, 14.635], [9.152, 8.893, 6.296], [4.192, 6.049, 5.867], [2.104, 0.169, 5.223], [2.278, 7.878, 5.182], [9.487, 4.816, 5.278], [2.776, 1.946, 9.97], [9.311, 2.862, 19.014], [5.515, 5.344, 6.54], [2.284, 7.912, 8.264], [5.116, 9.492, 10.31], [2.138, 6.531, 7.442], [2.01, 1.713, 7.411], [9.11, 10.466, 8.844], [3.682, 8.859, 13.991], [0.46, 6.603, 10.443], [7.996, 3.249, 10.405], [3.814, 0.082, 8.291], [1.738, 9.137, 7.367], [0.198, 5.301, 9.477], [6.976, 3.738, 17.384], [5.826, 5.847, 10.691], [4.978, 1.44, 11.271], [5.242, 10.378, 11.67], [0.465, 4.179, 5.702], [3.65, 2.209, 5.425], [7.444, 5.014, 15.11], [7.35, 10.182, 23.773], [2.102, 3.171, 23.791], [2.795, 4.782, 15.922], [2.102, 10.176, 23.779], [4.545, 6.668, 23.84], [1.64, 8.431, 19.619], [5.974, 3.171, 22.299], [9.789, 3.175, 23.837], [7.349, 3.178, 23.767], [0.729, 10.176, 22.307], [9.791, 6.678, 23.831], [1.595, 0.209, 12.229], [4.475, 4.758, 14.6], [6.274, 6.624, 20.072], [6.216, 6.517, 13.378], [0.121, 3.52, 17.633], [5.243, 3.057, 18.375], [2.102, 6.678, 23.789], [4.545, 3.166, 23.835], [0.731, 3.177, 22.316], [0.452, 10.043, 13.679], [3.891, 1.783, 19.195], [10.114, 4.926, 22.022], [6.939, 8.523, 19.72], [2.138, 8.424, 21.827], [6.065, 10.23, 20.207], [6.403, 3.164, 20.049], [4.239, 4.738, 19.113], [7.386, 8.425, 21.822], [2.282, 5.158, 19.698], [10.113, 8.427, 22.015], [0.804, 6.592, 20.178], [2.141, 4.928, 21.834], [8.644, 8.426, 23.404], [3.394, 1.418, 23.412], [1.991, 1.322, 19.672], [1.312, 3.273, 20.023], [7.388, 4.934, 21.818], [4.713, 10.482, 18.323], [4.545, 10.168, 23.837], [2.97, 9.955, 19.199], [9.791, 10.176, 23.83], [8.641, 1.426, 23.401], [7.385, 1.427, 21.815], [1.175, 1.399, 17.824], [1.798, 4.754, 17.79], [10.113, 1.429, 22.017], [4.858, 1.419, 22.016], [2.993, 7.742, 12.96], [3.921, 6.256, 16.665], [4.863, 4.922, 22.024], [3.394, 8.418, 23.413], [3.99, 3.226, 16.629], [4.877, 6.595, 18.409], [8.641, 4.926, 23.404], [5.688, 6.284, 15.334], [5.976, 10.172, 22.305], [1.112, 3.444, 15.667], [1.189, 8.606, 17.693], [2.413, 9.6, 14.711], [2.138, 1.431, 21.827], [4.862, 8.42, 22.022], [0.135, 1.781, 13.814], [7.351, 6.677, 23.783], [0.724, 10.232, 20.237], [0.732, 6.677, 22.312], [5.98, 6.672, 22.31], [3.397, 4.919, 23.418], [1.72, 10.234, 16.701], [3.167, 7.077, 19.439], [9.646, 5.178, 17.807], [5.414, 8.595, 18.338], [6.644, 2.466, 15.066], [3.762, 0.304, 16.59], [6.195, 1.253, 17.934], [9.364, 10.347, 12.438], [6.488, 6.452, 17.215], [4.319, 5.624, 12.408], [9.411, 7.763, 16.803], [7.572, 7.408, 9.53], [8.488, 9.218, 18.887], [4.541, 1.974, 14.828], [0.338, 7.934, 13.569], [8.05, 4.862, 19.357], [8.528, 5.965, 12.984], [0.537, 1.83, 11.358], [9.974, 4.335, 13.676], [8.05, 1.117, 19.483], [4.364, 9.996, 12.98], [4.747, 8.13, 14.919]]}, "structure_after_r2SCAN": {"cell_angstrom": [10.5, 10.5, 29.0], "elements": "Si O O Si O O O O O O O O O O Si O O O O Si O Si O Si O O O Si O O Si O Si Si O O O O O Si O O Si Si Si Si Si O O O O O O Si Si O O O Si Si Si Si O O O O O O Si Si O O O O Hf O O Hf Hf O O Hf O O O O O Hf Hf O O Hf Hf O O Hf O O O O O Hf O O O Hf Hf Hf O O Hf O O O Hf O O O O O O O O Hf O Hf Hf Hf Hf O O O O O O O O Hf Hf Hf Hf O O O O O O O O La Tl Tl O La O La La La O La O O", "tags": "100111110011010010000000101011011001100100010100000110010011110011111001221221222221111112221121211121212221121212221122112211212111221212221111111111111111111111", "positions_angstrom": [[5.585, 4.698, 9.623], [6.033, 1.217, 6.197], [3.886, 8.082, 8.513], [1.52, 7.095, 13.156], [1.362, 6.261, 11.727], [9.532, 7.188, 10.896], [10.383, 0.686, 9.409], [6.608, 3.449, 9.538], [4.447, 2.524, 7.924], [1.002, 2.716, 5.16], [9.159, 3.272, 15.766], [8.175, 1.832, 11.117], [8.086, 0.843, 7.883], [1.398, 7.713, 9.59], [3.244, 1.565, 8.453], [6.092, 9.52, 7.729], [1.97, 6.052, 14.282], [9.304, 9.105, 7.932], [6.905, 5.936, 5.926], [1.547, 9.244, 5.764], [5.449, 5.414, 8.176], [9.769, 4.477, 8.393], [0.288, 3.91, 7.293], [2.596, 6.413, 5.887], [6.726, 10.358, 12.21], [10.462, 9.365, 5.485], [8.15, 9.95, 10.078], [6.982, 0.121, 6.899], [0.097, 10.548, 15.564], [4.232, 4.02, 10.28], [2.14, 1.703, 5.775], [8.21, 4.424, 11.404], [7.536, 3.792, 15.69], [4.805, 9.402, 8.7], [7.857, 9.764, 5.831], [9.134, 3.263, 9.212], [3.316, 3.079, 12.488], [8.753, 5.523, 7.703], [1.642, 5.239, 5.289], [3.843, 2.633, 11.065], [5.622, 3.816, 6.024], [9.032, 7.354, 5.868], [8.516, 5.862, 6.139], [8.116, 0.24, 11.496], [4.952, 2.414, 6.373], [10.334, 3.35, 14.496], [9.152, 8.893, 6.296], [4.192, 6.049, 5.867], [2.104, 0.169, 5.223], [2.278, 7.878, 5.182], [9.487, 4.816, 5.278], [2.774, 1.986, 9.957], [9.278, 3.173, 18.852], [5.515, 5.344, 6.54], [2.284, 7.912, 8.264], [5.107, 9.518, 10.307], [2.138, 6.531, 7.442], [2.01, 1.713, 7.411], [9.11, 10.47, 8.842], [3.64, 9.011, 13.92], [0.437, 6.643, 10.395], [7.979, 3.269, 10.38], [3.814, 0.082, 8.291], [1.738, 9.137, 7.367], [0.208, 5.304, 9.468], [6.943, 3.935, 17.21], [5.88, 5.853, 10.67], [5.01, 1.512, 11.179], [5.23, 10.458, 11.632], [0.465, 4.179, 5.702], [3.65, 2.209, 5.425], [7.451, 5.258, 15.0], [7.337, 10.467, 23.58], [2.089, 3.456, 23.598], [2.788, 4.974, 15.801], [2.09, 10.461, 23.586], [4.533, 6.953, 23.647], [1.545, 8.674, 19.408], [5.962, 3.456, 22.106], [9.777, 3.46, 23.644], [7.337, 3.464, 23.574], [0.717, 10.462, 22.114], [9.778, 6.963, 23.638], [1.581, 0.381, 12.209], [4.489, 4.952, 14.481], [6.229, 6.911, 19.916], [6.157, 6.719, 13.268], [0.097, 3.783, 17.47], [5.192, 3.302, 18.214], [2.089, 6.963, 23.596], [4.533, 3.451, 23.642], [0.719, 3.463, 22.123], [0.438, 10.202, 13.638], [3.885, 1.978, 19.055], [10.102, 5.211, 21.828], [6.907, 8.807, 19.533], [2.126, 8.709, 21.634], [6.022, 10.506, 20.002], [6.378, 3.429, 19.859], [4.189, 4.988, 18.973], [7.374, 8.711, 21.629], [2.246, 5.433, 19.522], [10.1, 8.712, 21.822], [0.751, 6.854, 19.99], [2.128, 5.214, 21.641], [8.632, 8.712, 23.211], [3.381, 1.704, 23.219], [1.958, 1.601, 19.474], [1.289, 3.543, 19.825], [7.375, 5.219, 21.625], [4.676, 10.724, 18.112], [4.532, 10.454, 23.644], [2.796, 10.209, 18.713], [9.778, 10.462, 23.637], [8.628, 1.711, 23.208], [7.372, 1.712, 21.622], [1.138, 1.693, 17.65], [1.775, 5.008, 17.62], [10.101, 1.714, 21.824], [4.846, 1.704, 21.822], [2.964, 7.917, 12.854], [3.932, 6.452, 16.527], [4.851, 5.208, 21.831], [3.381, 8.703, 23.22], [3.973, 3.429, 16.497], [4.836, 6.851, 18.276], [8.629, 5.211, 23.211], [5.684, 6.479, 15.232], [5.963, 10.457, 22.112], [1.111, 3.642, 15.509], [1.009, 8.774, 17.515], [2.353, 9.683, 14.663], [2.125, 1.716, 21.634], [4.849, 8.705, 21.829], [0.044, 1.996, 13.659], [7.339, 6.962, 23.59], [0.73, 10.51, 20.053], [0.72, 6.962, 22.119], [5.968, 6.958, 22.116], [3.384, 5.204, 23.224], [1.716, 10.434, 16.631], [3.104, 7.362, 19.24], [9.63, 5.458, 17.593], [5.374, 8.844, 18.158], [6.681, 2.72, 14.84], [3.754, 0.546, 16.361], [6.13, 1.503, 17.697], [9.335, 10.398, 12.429], [6.49, 6.642, 17.146], [4.271, 5.76, 12.322], [9.318, 8.045, 16.523], [7.544, 7.435, 9.449], [8.446, 9.518, 18.714], [4.573, 2.136, 14.689], [0.305, 8.088, 13.471], [7.992, 5.181, 19.113], [8.454, 6.12, 12.867], [0.493, 1.95, 11.265], [9.982, 4.598, 13.587], [7.994, 1.43, 19.26], [4.306, 10.165, 12.925], [4.74, 8.326, 14.835]]}, "run_times": ["melt and quench of 2 cells with the learned potential PET-MAD, 64 runs (162 atoms): 4,202 to 8,250 s each on 4 vCPUs (AMD EPYC).", "r²SCAN relaxation, 127 runs (162 atoms): 141 to 1,299 s each on 16 vCPUs (AMD EPYC, Intel Xeon).", "HSE06 single point, 4 runs (162 atoms): 503 to 770 s each on 16 vCPUs (AMD EPYC, Intel Xeon)."]}